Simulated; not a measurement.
{"subject": "Segregation of Ta in place of Si to the coincidence interface of Si-terminated CoSi2(111) with two sheets of graphene", "series": ["Guests in place of Si at the coincidence interface of Si-terminated CoSi2(111) with two sheets of graphene, in which the guest changes", "Ta in place of Si at the interfaces of CoSi2 (fluorite), in which the other material or the faces that meet changes"], "method": "Plane-wave PAW r²SCAN+rVV10, at a cutoff of 510 eV, with no spin–orbit coupling, zero-point energy or entropy. The periodic cell has 192 sites and one guest for every 1.10 nm² of the interface, 11.3 Å from its images. Its size is fixed, and its second interface, whose atoms are held, is 13.9 Å away across the CoSi2. The learned potential PET-MAD proposed forms at the interface from 48 starts. r²SCAN+rVV10 relaxed 5 of those forms, mostly the likeliest to be lowest. The perfect crystal, in a cell of 96 sites, was searched likewise. Throughout, the perfect crystal included, the guest replaces one Si atom. It may prefer another sort of site, which isn't compared here. A guest beside a vacancy wasn't tried, and a large one may lie lower there. Nor was it tried on the sites of the C or inside that, where it may lie lower. Relaxations ran to 0.015 eV/Å, looser than the program's default, on 4 k-points with a Gaussian smearing of 0.25 eV. Each energy is a single point on 27 k-points, at a smearing of 0.15 eV, with a search for lower electronic states, extrapolated to no smearing. In those the program solves a few k-points and interpolates to the rest, which isn't its default, and the search's trials take a coarser mesh. The other cells' meshes are about as dense. The other methods are such single points on r²SCAN+rVV10's lowest structures, scaled to their own volume of CoSi2: rev-vdW-DF2 (390 eV, lengths × 1.0081) and RPBE+D4 (390 eV, lengths × 0.994). Neighbours are an element's atoms up to 1.25 times as far as its nearest. A segregation energy is a form's energy less that of the guest's lowest form in the perfect crystal, so a negative one means that the interface binds it. Whether the guest would dissolve or precipitate isn't tested.", "known_errors": "In our tests on 6 cases at interfaces, twice the area moved the lowest segregation energy by 0.04 eV on average (8% of the mean size, and at most 0.11 eV), and the change in the work of separation by 0.07 eV on average (8% of the mean size, and at most 0.18 eV). Harder searches on other potentials found a form over 0.05 eV lower, in the bulk or at the interface, in none of 20 random cases, and on the faces in 4 of 20. None of those tests had a compound wire or SiO2. ", "lab_check": "Too few measurements could be compared to pass or fail our segregation energies at interfaces. Against the only one, a loosely measured enthalpy at Al's interface with Al₂O₃, r²SCAN bound the guest too weakly, by 57% of the measured size.", "clean_interface": {"method": "r²SCAN+rVV10", "surface_cells_of_wire_and_partner": [3, 7], "angle_between_their_shortest_lattice_vectors_deg": 10.9, "wire_strain_percent": 0, "partner_principal_strains_percent": [0.1, 0.1], "wire_thickness_A": 13.9, "partner_thickness_A": 6.7, "wire_atoms_in_a_full_layer": 27, "wire_atoms_added_at_the_interface": 0, "wires_outer_layers": [{"atoms": 27, "spacing_from_the_partners_first_layer_A": 4.1}], "pairs_across_the_interface": {"Co-C": {"shortest_A": 4.15}, "Si-C": {"shortest_A": 3.4}}, "a_layer_of_the_wire": "It has 3 planes, over which its values are means. The outermost plane is 3.41 Å from the partner's first layer.", "work_of_separation_J_m2": 0.4, "work_of_parting_one_layer_within_the_wire_J_m2": 3.67, "found_by": "learned potentials' searches over translations and the number of the wire's formula units, with the lowest forms relaxed in r²SCAN+rVV10. The orientation and termination were chosen, and the interface was kept sharp."}, "in_the_perfect_crystal": [{"form": "in place of Si", "r²SCAN+rVV10": {"site_without_the_guest": {"neighbours": "4 Co at a mean 2.30 Å and 6 Si at a mean 2.65 Å", "Voronoi_volume_A3": 13.4}, "guest_to_neighbours_A": {"Co": [2.36, 2.36, 2.36, 2.36], "Si": [2.7, 2.7, 2.71, 2.71, 2.71, 2.71]}, "guest_Voronoi_volume_A3": 14.3, "largest_move_of_the_host_A": 0.06, "guest_Bader_charge_e": 1.37}}], "at_the_interface": [{"form": "in place of Si, 3.1 Å from the plane (the tightest site)", "such_places_per_nm2": 8.2, "r²SCAN+rVV10": {"site_without_the_guest": {"neighbours": "4 Co at a mean 2.30 Å and 6 Si at a mean 2.62 Å", "Voronoi_volume_A3": 13.1}, "guest_to_neighbours_A": {"Co": [2.34, 2.34, 2.34, 2.45], "Si": [2.62, 2.62, 2.62, 2.76, 2.77, 2.77]}, "guest_Voronoi_volume_A3": 14.3, "largest_move_of_the_host_A": 0.13, "guest_Bader_charge_e": 1.33, "segregation_energy_eV": -0.29}}, {"form": "in place of Si, 4.6 Å from the plane", "such_places_per_nm2": 8.2, "r²SCAN+rVV10": {"site_without_the_guest": {"neighbours": "4 Co at a mean 2.29 Å and 6 Si at a mean 2.65 Å", "Voronoi_volume_A3": 13.4}, "guest_to_neighbours_A": {"Co": [2.36, 2.37, 2.37, 2.37], "Si": [2.69, 2.69, 2.69, 2.72, 2.72, 2.72]}, "guest_Voronoi_volume_A3": 14.4, "largest_move_of_the_host_A": 0.15, "guest_Bader_charge_e": 1.37, "segregation_energy_eV": -0.27}}, {"form": "in place of Si, 1.7 Å from the plane (the roomiest site)", "such_places_per_nm2": 2.73, "r²SCAN+rVV10": {"site_without_the_guest": {"neighbours": "3 Co at a mean 2.26 Å and 3 Si at a mean 2.59 Å", "Voronoi_volume_A3": 19.4}, "guest_off_that_site_A": 0.42, "guest_to_neighbours_A": {"Co": [2.39, 2.39, 2.39], "C": [2.71, 3.11, 3.13, 3.15], "Si": [2.81, 2.81, 2.81]}, "guest_Voronoi_volume_A3": 18.9, "largest_move_of_the_host_A": 0.29, "guest_Bader_charge_e": 1.28, "segregation_energy_eV": 0.17}}, {"form": "in place of Si, 1.7 Å from the plane", "such_places_per_nm2": 2.73, "r²SCAN+rVV10": {"site_without_the_guest": {"neighbours": "3 Co at a mean 2.27 Å and 3 Si at a mean 2.59 Å", "Voronoi_volume_A3": 19.3}, "guest_off_that_site_A": 0.39, "guest_to_neighbours_A": {"Co": [2.38, 2.38, 2.38], "C": [2.75, 3.14, 3.14, 3.2], "Si": [2.8, 2.8, 2.8]}, "guest_Voronoi_volume_A3": 18.9, "largest_move_of_the_host_A": 0.28, "guest_Bader_charge_e": 1.28, "segregation_energy_eV": 0.21}}], "lowest_form": {"segregation_energy_eV": {"r²SCAN+rVV10": -0.29, "rev-vdW-DF2": -0.22, "RPBE+D4": -0.45}, "agreement": "The methods agree on the sign. In r²SCAN+rVV10, rev-vdW-DF2 and RPBE+D4 the interface binds the guest. They span 0.23 eV, or 51% of the largest."}, "cohesion": {"method": "The cell is parted between its two materials by 13 Å of vacuum, with a dipole correction, and relaxed. The change in the work of separation is the guest's energy on the faces less that in its lowest form at the interface (Rice and Wang's measure), so a positive one strengthens it and a negative one embrittles it. This is ideal brittle parting, with no plasticity, and it matters only as far as the guest gathers there. r²SCAN+rVV10 relaxed 2 of the potential's forms on the faces. The two materials stay joined at the cell's second interface.", "lab_check": "This sort missed its lab check, of the sign of a guest's effect on adhesion. With the guest in the lowest form that counted on either face, r²SCAN (in some cases r²SCAN+rVV10) had the right sign in 12 of 13 cases where it lowers a measured adhesion, and in 6 of 11 where it raises one (3 of 11 before we found values on oxides' faces unsound, and stopped counting them). With the guest kept on the wire's face those were 9 of 13 and 9 of 11. Most of the measurements are loose, and a bare face can be far more reactive than a real one.", "with_the_guest_on_the_face_of_the_wire": {"form": "in place of Si, 2.9 Å beneath the outermost plane of the face of CoSi2", "r²SCAN+rVV10": {"site_without_the_guest": {"neighbours": "4 Co at a mean 2.29 Å and 6 Si at a mean 2.65 Å", "Voronoi_volume_A3": 13.4}, "guest_to_neighbours_A": {"Co": [2.36, 2.37, 2.37, 2.37], "Si": [2.69, 2.69, 2.69, 2.72, 2.73, 2.73]}, "guest_Voronoi_volume_A3": 14.4, "largest_move_of_the_host_A": 0.15, "guest_Bader_charge_e": 1.37, "change_in_work_function_eV": 0.01, "segregation_energy_eV": -0.27}, "change_in_work_of_separation_eV_per_guest": {"r²SCAN+rVV10": 0.03, "rev-vdW-DF2": 0.0, "RPBE+D4": 0.11}, "at_this_coverage": {"r²SCAN+rVV10": {"J_m2": 0.0, "percent_of_the_clean_work": 1.1}}, "agreement": "In RPBE+D4 it raises the work of this parting, which may not be the easiest. In r²SCAN+rVV10 and rev-vdW-DF2 the value is within 0.05 eV of zero. They span 0.11 eV, or 100% of the largest.", "on_another_form": "In RPBE+D4 the change is that of another of r²SCAN+rVV10's forms there, which lies lower in that method."}, "with_the_guest_on_the_face_of_the_other_material": "No form there counted, so there's no value, though that parting may be the easier one."}, "structure": {"about": "The lowest form at the interface, relaxed in r²SCAN+rVV10, in Å, from the guest outwards. The interface is normal to z.", "cell": [[5.63, 9.751, 0.0], [-11.259, 0.0, 0.0], [0.0, 0.0, 20.642]], "atoms": "Ta 0.00 0.00 0.00; Co 0.00 2.25 0.65; Co 1.95 -1.13 0.64; Co -1.95 -1.13 0.64; Co 0.00 0.00 -2.45; Si 0.00 -2.27 1.30; Si -1.97 1.13 1.30; Si 1.97 1.13 1.31; Si 0.00 2.19 -1.69; Si 1.89 -1.10 -1.69; Si -1.90 -1.09 -1.69; Si 1.88 3.25 -0.18; Si 3.75 0.00 -0.18; Si -1.89 3.25 -0.18; Si 1.87 -3.26 -0.18; Si -3.76 0.00 -0.18; Si -1.88 -3.26 -0.18; Si 1.87 1.08 -3.22; Si -1.87 1.08 -3.22; Si 0.00 -2.16 -3.22; Co 3.77 2.18 0.59; Co -3.78 2.18 0.59; Co 0.00 -4.36 0.59; Co 1.87 3.25 -2.48; Co 3.75 0.00 -2.48; Co -1.88 3.25 -2.48; Co 1.87 -3.25 -2.48; Co -1.88 -3.25 -2.48; Co -3.76 0.00 -2.48; Si 3.84 -2.22 1.28; Si 0.00 4.43 1.28; Si -3.84 -2.22 1.28; Si 3.75 2.16 -1.70; Si -3.75 2.17 -1.70; Si 0.00 -4.33 -1.70; C 0.52 0.58 4.64; C 0.26 -0.81 4.64; Si 0.01 0.01 -4.77; C -0.55 1.51 4.65; C -1.08 -1.27 4.65; C 1.87 1.05 4.64; C -1.89 1.05 4.65; C -2.16 -0.35 4.65; C 1.33 -1.74 4.65; Si 3.75 -2.17 -3.22; Si 0.00 4.33 -3.22; Si -3.76 -2.17 -3.22; C -0.28 2.90 4.65; C 2.94 0.12 4.64; C 2.67 -1.27 4.65; C -1.35 -2.67 4.65; C 2.13 2.44 4.65; C 1.06 -3.13 4.65; Co -5.63 -1.07 0.59; Co -3.75 -4.34 0.59; C 1.06 3.37 4.65; C -2.96 1.98 4.65; Si 3.75 4.33 1.23; Si 5.63 1.08 1.23; C -3.50 -0.81 4.65; C -0.28 -3.60 4.65; Co -1.87 1.09 -5.52; Co 0.01 -2.16 -5.52; Co 1.88 1.09 -5.52; Si -3.75 -4.34 -1.71; Si -5.63 -1.08 -1.71; Si -1.87 -3.24 -4.78; Si -3.75 0.01 -4.78; Si 1.88 -3.24 -4.78; Si -1.87 3.26 -4.78; Si 3.76 0.01 -4.78; Si 1.88 3.26 -4.78; C -1.35 3.83 4.65; C -2.69 -3.13 4.65; C -2.69 3.37 4.65; C 4.28 0.58 4.65; C 3.74 -2.20 4.66; C -3.76 -2.20 4.64; C 3.47 2.90 4.65; Si 5.63 3.25 -0.21; Si -5.63 -3.25 -0.20; C -4.30 1.51 4.65; C -4.57 0.12 4.65; C 2.13 -4.06 4.65; Si 3.75 4.33 -3.22; Si 5.63 1.08 -3.22; Si -1.87 -1.08 -6.29; Si 1.88 -1.08 -6.29; Si 0.01 2.17 -6.29; C 1.33 4.76 4.65; C 4.55 1.98 4.65; C 3.47 -3.60 4.66; Co 5.63 3.25 -2.50; Co -5.63 -3.25 -2.49; Co -3.75 -2.16 -5.52; Co 3.76 -2.16 -5.52; Co 0.01 4.34 -5.52; C 5.35 -0.35 4.65; C -2.96 -4.52 4.65; C 3.74 4.30 4.65; C -5.10 -2.67 4.65; Si 0.01 -4.33 -6.29; Si -3.74 2.17 -6.29; Si 3.76 2.17 -6.29; C 5.89 2.44 4.65; C -6.18 -1.74 4.66; Co 3.76 4.34 -5.52; Co 5.64 1.09 -5.52; C -0.80 0.16 8.00; C 0.28 -0.77 8.00; Si -5.62 -3.24 -4.79; Si 5.64 3.26 -4.79; Si -1.87 1.09 -7.82; Si 0.01 -2.16 -7.82; Si 1.88 1.09 -7.82; C -0.53 1.56 8.00; C 1.62 -0.30 8.00; C -5.37 -4.06 4.65; C -2.14 -0.30 8.00; C 0.81 2.02 8.00; C 0.01 -2.16 8.01; C 1.88 1.09 8.00; C 5.08 4.76 4.65; Si -3.75 -4.33 -6.29; Si -5.62 -1.08 -6.29; C 2.69 -1.23 8.00; C -2.40 -1.69 8.00; C -1.60 2.48 8.00; C -1.33 -2.62 8.00; C 6.15 3.83 4.64; C -3.21 0.63 8.00; C 1.08 -3.09 8.00; Co -7.52 -4.34 0.59; Si 7.50 4.33 1.24; C -2.94 2.02 8.00; C 2.42 -2.62 8.00; C 3.22 1.56 8.00; C 1.08 3.41 8.00; Si -7.51 -4.33 -1.71; Co -1.87 -1.07 -8.58; Co 1.89 -1.07 -8.58; Co 0.01 2.17 -8.58; Si -3.75 -2.16 -7.82; Si 3.76 -2.16 -7.82; Si 0.01 4.34 -7.82; C 4.03 -0.77 8.00; C -1.33 3.88 8.00; C -1.60 -4.02 8.00; C -3.75 -2.16 8.00; C 4.30 0.63 8.00; C 0.01 4.34 8.01; C 0.81 -4.48 8.00; C -4.55 0.16 8.00; C 3.49 2.95 8.00; C 2.42 3.88 8.00; Si 0.01 0.01 -9.24; Si 7.50 4.33 -3.22; C -6.71 -4.53 4.66; C 3.49 -3.55 8.00; C -4.82 -1.23 8.00; Co 0.01 -4.33 -8.58; Co -3.74 2.18 -8.58; Co 3.76 2.17 -8.58; C -2.94 -4.48 8.00; C -4.01 -3.55 8.00; C -2.40 4.81 8.00; Si 3.76 4.34 -7.82; Si 5.64 1.09 -7.82; C 7.50 4.30 4.64; C 5.64 1.09 8.01; C 4.83 3.41 8.00; Si -1.87 -3.24 -9.24; Si -3.75 0.01 -9.24; Si 1.88 -3.24 -9.24; Si -1.87 3.26 -9.24; Si 3.76 0.01 -9.24; Si 1.88 3.26 -9.24; C -6.16 -1.69 8.00; C 5.91 2.48 8.00; Co 7.51 4.34 -5.52; Co -3.74 -4.32 -8.58; Co -5.62 -1.08 -8.58; C -5.35 -4.02 8.00; C 5.10 4.81 8.00; Si -7.50 -4.33 -6.29; C -6.43 -3.09 8.00; C 7.25 2.95 8.00; Si -5.62 -3.25 -9.24; Si 5.64 3.26 -9.24; Si 7.51 4.34 -7.82; C 7.51 4.34 8.00; Co -7.50 -4.33 -8.58"}, "run_times": ["r²SCAN+rVV10 stresses of the perfect crystal, for its lattice, in the DFT code (3 atoms): 8 s on 16 vCPUs (AMD EPYC).", "relaxations with the learned potential PET-MAD, which propose the guest's sites, 3 runs (96 to 192 atoms): 61 to 233 s each on 16 vCPUs (AMD EPYC, Intel Xeon).", "r²SCAN+rVV10 relaxation, 14 runs (96 to 192 atoms): 94 to 3,690 s each on 8 vCPUs (AMD EPYC, AMD EPYC 9755, Intel Xeon).", "r²SCAN+rVV10 single point, with a search for lower electronic states, in the DFT code, 2 runs (96 atoms): 438 to 682 s each on 8 vCPUs (AMD EPYC, Intel Xeon).", "rev-vdW-DF2 stresses of the perfect crystal, for its lattice, in the DFT code (3 atoms): 11 s on 16 vCPUs (AMD EPYC).", "rev-vdW-DF2 single point, with a search for lower electronic states, in the DFT code, 2 runs (96 atoms): 234 to 304 s each on 8 vCPUs (AMD EPYC, Intel Xeon).", "RPBE+D4 stresses of the perfect crystal, for its lattice, in the DFT code (3 atoms): 8 s on 16 vCPUs (AMD EPYC).", "RPBE+D4 single point, with a search for lower electronic states, in the DFT code, 2 runs (96 atoms): 185 to 206 s each on 8 vCPUs (AMD EPYC).", "r²SCAN+rVV10 single point, with a search for lower electronic states, in the DFT code, 5 runs (192 atoms): 673 to 885 s each on 16 vCPUs (AMD EPYC, Intel Xeon 6975P-C).", "rev-vdW-DF2 single point, with a search for lower electronic states, in the DFT code, 3 runs (192 atoms): 29 to 38 s each on one H100.", "rev-vdW-DF2 single point, with a search for lower electronic states, in the DFT code, 2 runs (192 atoms): 21 to 27 s each on one H200.", "RPBE+D4 single point, with a search for lower electronic states, in the DFT code, 3 runs (192 atoms): 20 to 28 s each on one H100.", "RPBE+D4 single point, with a search for lower electronic states, in the DFT code, 2 runs (192 atoms): 22 to 26 s each on one H200.", "r²SCAN+rVV10 single point, with a search for lower electronic states, in the DFT code (192 atoms): 79 s on one H200.", "r²SCAN+rVV10 single point, with a search for lower electronic states, in the DFT code, 2 runs (192 atoms): 63 to 73 s each on one H100."]}